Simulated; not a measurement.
{"formula": "CuSn2As3", "space_group": "Cc", "property": "Seebeck coefficient against doping and temperature", "of": {"carriers": "holes"}, "method": {"name": "Boltzmann equation at a constant relaxation time, on r²SCAN's bands with spin–orbit coupling and without rVV10", "program": "The DFT code and BoltzTraP2 26.3.1", "known_error": "In our tests on six undoped semimetals at 300 K, it had the wrong sign in four, and missed the measured coefficients by 9 to 177 μV/K. In later tests with the DFT code on ScAs and WSi₂, whose bands overlap by over 1 eV, it had the right signs, and missed their small coefficients by up to 7 μV/K. In our tests on 18 doped crystals with gaps under 1 eV in r²SCAN, it missed 76 measured coefficients by 24 μV/K in the median, and nine in ten by under 100."}, "notes": ["BoltzTraP2 interpolated the bands from 734 k-points that symmetry leaves distinct, and misses further points near the edges by about 3 meV.", "Each mass is that of one parabolic band with as many holes and the same conductivity or Seebeck coefficient. Those are of the holes alone, and count the undoped crystal's own among them.", "The values without an axis are for grains of all orientations side by side. In so low a symmetry the axes are the conductivity's principal ones, which are found anew at each doping and temperature.", "While one sign of carrier conducts, the coefficient depends on how the relaxation time changes with energy, and not on its length. The second set of values has scattering in proportion to the density of states, which in doped crystals missed measurements by more, nearly always falling short, and sometimes had the wrong sign. Among undoped semimetals it had the measured sign in CoSi, NbP, NbAs, TaAs and ScAs, but on r²SCAN's bands not in Fe₂VAl.", "Doping only moves the Fermi level in the static crystal's bands, which is crude at 10²¹ per cm³. Phonon drag and polarons are left out, and whether the crystal can be so doped or so heated isn't calculated."], "caution": "Some of these results are doubtful; see the notes after them.", "values": {"net_doping_per_cm3": [1e+18, 1e+19, 1e+20, 1e+21], "seebeck_coefficient_microvolt_per_K": {"300 K": [-41, 28, 77, 33], "600 K": [-66, -43, 102, 64], "900 K": [-65, -55, 49, 88]}, "seebeck_coefficient_with_scattering_by_density_of_states_microvolt_per_K": {"300 K": [-4, 16, 21, 13], "600 K": [-39, -30, 20, 22], "900 K": [-52, -49, -12, 28]}, "seebeck_coefficient_by_axis_microvolt_per_K": {"best conducting": {"300 K": [13, 69, 67, 26], "600 K": [-12, 10, 100, 51], "900 K": [-21, -11, 70, 74]}, "second": {"300 K": [-153, -94, 94, 38], "600 K": [-141, -126, 85, 72], "900 K": [-115, -108, -1, 98]}, "third": {"300 K": [-55, 20, 101, 39], "600 K": [-94, -67, 126, 75], "900 K": [-86, -74, 56, 102]}}, "conductivity_over_relaxation_time_1e18_per_ohm_m_s": {"300 K": [2.6, 2.6, 8.6, 59], "600 K": [7.0, 6.8, 9.2, 57], "900 K": [13, 13, 13, 55]}, "conductivity_over_relaxation_time_by_axis_1e18_per_ohm_m_s": {"best conducting": {"300 K": [4.4, 5.0, 18, 79], "600 K": [11, 11, 17, 77], "900 K": [18, 18, 20, 73]}, "second": {"300 K": [2.0, 1.6, 4.2, 51], "600 K": [6.1, 5.6, 5.4, 49], "900 K": [12, 12, 9.9, 47]}, "third": {"300 K": [1.3, 1.3, 3.9, 47], "600 K": [4.1, 4.0, 5.3, 45], "900 K": [9.0, 8.8, 8.8, 44]}}, "undoped_seebeck_coefficient_microvolt_per_K": {"300 K": -50, "600 K": -68, "900 K": -66}, "undoped_seebeck_coefficient_with_scattering_by_density_of_states_microvolt_per_K": {"300 K": -7, "600 K": -40, "900 K": -53}, "undoped_seebeck_coefficient_by_axis_microvolt_per_K": {"best conducting": {"300 K": 5, "600 K": -14, "900 K": -22}, "second": {"300 K": -157, "600 K": -142, "900 K": -116}, "third": {"300 K": -64, "600 K": -97, "900 K": -87}}, "undoped_conductivity_over_relaxation_time_1e18_per_ohm_m_s": {"300 K": 2.6, "600 K": 7.0, "900 K": 13}, "undoped_conductivity_over_relaxation_time_by_axis_1e18_per_ohm_m_s": {"best conducting": {"300 K": 4.4, "600 K": 11, "900 K": 18}, "second": {"300 K": 2.1, "600 K": 6.2, "900 K": 12}, "third": {"300 K": 1.3, "600 K": 4.2, "900 K": 9.0}}, "undoped_carriers_of_each_sign_per_cm3": {"300 K": 8.5e+18, "600 K": 2.9e+19, "900 K": 6.3e+19}, "fermi_level_below_the_valence_band_top_eV": {"300 K": [0.02, 0.03, 0.14, 0.4], "600 K": [0.02, 0.03, 0.11, 0.39], "900 K": [0.02, 0.02, 0.09, 0.37]}, "conductivity_mass_in_electron_masses": {"300 K": [0.21, 0.22, 0.33, 0.48], "600 K": [0.31, 0.31, 0.36, 0.49], "900 K": [0.37, 0.38, 0.4, 0.52]}, "seebeck_mass_in_electron_masses": {"300 K": [0.41, 0.42, 0.59, 1.1], "600 K": [0.58, 0.59, 0.7, 1.1], "900 K": [0.75, 0.76, 0.81, 1.1]}, "highest_power_factor_over_relaxation_time_1e10_W_per_m_K2_s": {"300 K": 7.7, "600 K": 26, "900 K": 44}, "doping_at_that_power_factor_per_cm3": {"300 K": 5e+20, "600 K": 6e+20, "900 K": 8e+20}, "seebeck_coefficient_at_that_power_factor_microvolt_per_K": {"300 K": 49, "600 K": 85, "900 K": 100}, "with_a_coefficient_of_at_least_100_microvolt_per_K": {"highest_power_factor_over_relaxation_time_1e10_W_per_m_K2_s": {"600 K": 24}, "doping_at_that_power_factor_per_cm3": {"600 K": 4e+20}, "seebeck_coefficient_at_that_power_factor_microvolt_per_K": {"600 K": 100}}, "overlap_of_these_bands_eV": 0.03}, "structure": {"cell": {"a": 7.182, "b": 12.439, "c": 7.197, "beta": 109.65}, "sites": [["Cu", "4a", 0, 0.0806, 0], ["Sn", "4a", 0.0051, 0.2447, 0.5132], ["Sn", "4a", 0.0246, 0.418, 0.0144], ["As", "4a", 0.353, 0.0829, 0.1248], ["As", "4a", 0.3941, 0.2626, 0.623], ["As", "4a", 0.4086, 0.4317, 0.1547]], "relaxed_in": "r²SCAN+rVV10", "starting_structure": "a calculated one from the Alexandria database"}, "ground_state": {"method": "r²SCAN+rVV10", "program": "dft", "energy_above_hull_meV_per_atom": 0, "magnetic_order": "none"}, "notes_on_the_results": {"notes": ["The undoped crystal's own electrons and holes change the coefficient by 10 μV/K or more up to 10¹⁹ per cm³ at 300 K, up to 10²⁰ at 600 K and up to 10²⁰ at 900 K, and the second set's often at heavier doping and lower temperature too. Those values, of which some even have their sign reversed, hang on the overlap, and on giving electrons and holes the same relaxation time. r²SCAN can close a real gap.", "The bands have an overlap of 0.03 eV, against a gap or overlap of under 0.05 eV without spin–orbit coupling. A narrow gap or an overlap can change much with the method, and these results with it.", "Within 0.3 eV of their top, the valence bands have maxima at a point near k = (0.07, 0.07, −0.02) (one valley, with one spin), at a point near k = (0.03, 0.13, −0.02) (one valley, with one spin, 0.03 eV lower) and at a point near k = (0.07, 0, 0) (2 valleys, 0.21 eV lower). Here k is in the reciprocal axes of the conventional cell. Valleys with a barrier of under 15 meV between them count as one. Where the coupling parts the spins, a valley that is named for a point may lie beside it.", "If the real crystal has a gap, even HSE06 may leave it too narrow or closed, since the structure was relaxed without one, which can move the bonds that set it.", "The undoped values hang on the overlap, and the coefficient above all on the assumption that electrons and holes have the same relaxation time.", "The highest power factor is sought among the dopings of 10¹⁷ to 10²¹ per cm³ that give the coefficient the carriers' own sign, and leave the Fermi level within 0.5 eV of the overlap. At 300 and 600 K its coefficient is under 100 μV/K in size, so the carriers' own conduction of heat would leave a poor thermoelectric.", "The remaining notes are on the crystal's structure and ground state.", "The ground state's bands, in r²SCAN+rVV10, touch or overlap only slightly, and that functional can close a real gap."]}, "run_times": {"this_property": ["r²SCAN single point, 2 runs (12 atoms): 18 s (32 k-points) and 38 s (135 k-points) on 4 vCPUs (AMD EPYC).", "r²SCAN single point with band energies, 3 runs (12 atoms, 84 k-points): from 18 s (bands at 34 k-points) to 25 s (bands at 151 k-points) on 16 vCPUs (AMD EPYC), summing to 63 s.", "r²SCAN single point with band energies (12 atoms, 84 k-points, bands at 6 k-points): 32 s on 4 vCPUs (AMD EPYC).", "r²SCAN+SOC single point with band energies, 6 runs (12 atoms, 4×4×4 k-mesh): from 88 s (bands at 46 k-points) to 3.6 min (bands at 193 k-points) on 16 vCPUs (AMD EPYC), summing to 15 min.", "BoltzTraP2, band interpolation and Boltzmann transport (12 atoms, 18 bands, 734 irreducible k-points): 37 s on 4 vCPUs (AMD EPYC).", "BoltzTraP2, band interpolation and search for valleys (12 atoms, 18 bands, 734 irreducible k-points): 29 s on 4 vCPUs (AMD EPYC).", "Together these used 4.3 vCPU-hours."]}}